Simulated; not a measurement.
{"formula": "Gd3MnB7", "space_group": "Cmcm", "property": "Mössbauer parameters", "of": {"nucleus": "155Gd"}, "method": {"name": "r²SCAN", "program": "dft", "known_error": "In our tests its isomer shifts missed 17 measured ones by 0.02 mm/s on average, of a range of 0.7."}, "notes": ["The parameters are for atoms at rest. Velocities are for the γ ray of 86.5 keV. The coupling is eQVzz, for the ground level's tabulated quadrupole moment Q of +1270 mb (Stone, IAEA, INDC(NDS)-0833, 2021). A site's number counts its element's sites in the structure's order.", "The isomer shift is against a source in SmPd₃, from the density at the nucleus by a straight line that is fitted to the measured shifts of 17 sites. Thirteen of those sites are in closely related silicides, and none is in an oxide. In our tests on three metals, Vzz was 0.4 to 1.6 times the measured one.", "Spin–orbit coupling is left out, which can move the gradients at and beside Gd. In our tests it moved some heavy elements' by next to nothing, and Bi's in Bi₂Se₃ by over half.", "The gradients are those of the magnetic state, whose order, uneven filling of the orbitals or slight distortion can give a site a gradient or an asymmetry that the structure's symmetry forbids.", "Where the asymmetry is near 1, the signs and Vzz's axis say little.", "The remaining notes are on the crystal's structure and ground state.", "r²SCAN can give a metal moments that are too large, or that the real one lacks, and can choose the wrong order."], "values": {"sites": {"Gd1": {"isomer_shift_mm_per_s": 0.36, "quadrupole_coupling_mm_per_s": -5.78, "Vzz_1e21_V_per_m2": -13.1, "asymmetry": 0.91, "Vzz_axis": "along c (towards a neighbouring B)"}, "Gd2": {"isomer_shift_mm_per_s": 0.38, "quadrupole_coupling_mm_per_s": 3.89, "Vzz_1e21_V_per_m2": 8.84, "asymmetry": 0.44, "Vzz_axis": "at 42° to its shortest bond (to B)"}}, "mean_isomer_shift_mm_per_s": 0.38}, "structure": {"cell": {"a": 3.424, "b": 16.007, "c": 9.43}, "sites": [["Gd", "4c", 0, 0.244, 0.25], ["Gd", "8f", 0, 0.1049, 0.5621], ["Mn", "4c", 0, 0.0554, 0.25], ["B", "4c", 0, 0.4633, 0.25], ["B", "8f", 0, 0.2733, 0.5301], ["B", "8f", 0, 0.3689, 0.6527], ["B", "8f", 0, 0.4769, 0.5989]], "relaxed_in": "r²SCAN", "starting_structure": "a calculated one from the Materials Project"}, "ground_state": {"method": "r²SCAN", "program": "dft", "energy_above_hull_meV_per_atom": 13, "magnetic_order": "ferrimagnetic"}, "notes_on_the_results": {"notes": ["No hyperfine field is given, since in our tests at Eu and Gd its contact part was 3 to 8 times the whole measured field."]}, "run_times": {"this_property": ["r²SCAN single point with electric field gradients, 2 runs (22 atoms, spin-polarised): 83 s (360 k-points) and 2.6 min (800 k-points) on 16 vCPUs (AMD EPYC)."]}}